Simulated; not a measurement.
{"step": "H2O* + Cl* → HCl* + OH*", "face": "tetragonal MoSi₂(112)", "about": "Part of a network of reactions for the thermal atomic layer deposition of MoSi2 on itself. The slab was cut from the crystal at rev-vdW-DF2's lattice (a = 3.215, c = 7.867 Å), and is 8.3 Å thick, with its lowest 57% of atoms held and Si outermost. In rev-vdW-DF2 it had the lowest surface energy of 19 endings of 9 low-index faces that aren't polar, each in its smallest cell, at chemical potentials midway between those of the film's equilibria with its two neighbouring solids. In rev-vdW-DF2's tests of this slab with Cl, CO and an adatom, a finer k-mesh than the energies' moved an energy of adsorption by up to 0.02 eV (1.8%), a wider cell (where the site was the same) by 0.03 eV (2.3%), and more held layers by 0.09 eV (7.4%), where the percentages are of those energies' mean size. Its outer atoms shift off their symmetric places, in patterns that lie within 0.02 eV a cell of one another. The film is taken to be this form of the crystal, though it may grow in another, or be amorphous.", "method": "Plane-wave PAW DFT in our DFT code. rev-vdW-DF2 made the structures and vibrations, from starts that learned potentials proposed, and r²SCAN+rVV10, optB88-vdW and RPBE are single points on those structures. optB88-vdW is close kin to rev-vdW-DF2, so their agreement shows little, and RPBE has no dispersion, so it binds large fragments too weakly. A star marks what is adsorbed. Each fragment is alone in its cell on a clean face, where a film that grows is crowded and rough. Energies are electronic, with no zero-point energy unless they say so. The slab is Mo24Si60, with its lowest 48 atoms held, in a cell of 1.24 nm² by 25 Å, with a dipole correction. Its k-mesh is 2×2 shifted for structures and 3×3 for energies, which are extrapolated from a Gaussian smearing of 0.2 eV. Each energy had a search for lower electronic states. rev-vdW-DF2's also tested for a magnet, and the other methods have spin only where it found one. Wavenumbers are with the slab held still, so by the reduced mass the stretch of a bond to one of its atoms is too low, by up to about half where that atom is much the lighter. Reactants and products are each at their lowest found, and apart, from runs that aren't among those timed here. Atoms count as bonded within 1.22 times the sum of their covalent radii plus 0.1 Å, and hollows of different stacking aren't told apart.", "search": "The learned potential PET-MAD began 18 scans and 40 guesses with the bonds half made, and refined the lowest, which it also tried at 24 other places. Another learned potential climbed from 32 copies of the lowest tops. DFT tried 3 of the lowest paths, and a lower one may exist. Moves between sites and conformers are taken to be faster than the step. One calculator jumped between all these structures, which is the likely cause of any warning on its trajectory's energy.", "known_errors": ["Against 15 barriers of small molecules on Ru, Rh, Ir and NiAl, derived from measurements (three are those of functionals that match molecular beams, one of them RPBE), the mean absolute error was 0.41 eV (46% of the mean size) in rev-vdW-DF2, 0.50 (55%) in r²SCAN+rVV10, 0.35 (39%) in optB88-vdW and 0.16 (18%) in RPBE. On average rev-vdW-DF2 put the 7 from the gas 0.56 eV (77%) too low, the 5 splittings on the surface 0.29 eV (31%) too low and the 3 recombinations 0.28 eV (22%) too high. In rev-vdW-DF2, 29 differences between them of over 0.2 eV (0.87 on average) were 58% off, and 86% had the right sign. So rev-vdW-DF2 missed our pass mark (0.2 eV and 25%, with differences under 50% off and 85% right in sign). RPBE met it. Trends between faces are barely tested. No measured case had a halogen, a precursor or a large ligand, or was on Mo or a silicide.", "A random 162 steps were searched again on PET-MAD alone, about three times as hard and from another seed. In rev-vdW-DF2 its top was over 0.1 eV lower (about 14% of a typical barrier) in 24, and that much higher in 11. Only 10 of the lower ones were converged saddles that lead to the products, and those were at most 0.5 eV lower.", "As a test of the program alone, VASP made r²SCAN+rVV10 single points on the same structures for 1099 steps of smaller fragments without spin. Its barriers differed from our DFT code's by a mean 0.004 eV (0.6% of their mean size), and by at most 0.03."], "outcome": "The top is a saddle that was converged on DFT's forces, with a negative curvature along its mode. DFT relaxations from its two sides gave the structures before and after it. Those could stop at 0.05 eV/Å, so either may be a shelf and no true minimum.", "top_above_the_reactants_eV": {"rev-vdW-DF2": 0.27, "r²SCAN+rVV10": 0.33, "optB88-vdW": 0.26, "RPBE": 0.4, "range": "0.14 eV, 44% of their mean size (0.07 eV without RPBE)"}, "reaction_energy_eV": {"rev-vdW-DF2": 0.33, "r²SCAN+rVV10": 0.4, "optB88-vdW": 0.28, "RPBE": 0.31, "range": "0.12 eV, 36% of their mean size (0.12 eV without RPBE)", "signs": "agree"}, "rates": {"about": "By transition-state theory, at kT/h over the highest in free energy of the top and the two sides, with no tunnelling, diffusion or count of equivalent paths. Where two fragments meet, a constant is per site, and is to be multiplied by both coverages. The adsorbate's atoms vibrate harmonically on a rigid slab, with imaginary modes and those under 50 cm⁻¹ raised to that, which understates the entropy of what is loosely bound.", "°C": [200, 300, 400], "forward": {"rev-vdW-DF2_zero_point_change_to_the_top_eV": -0.13, "rev-vdW-DF2_prefactor_over_the_top_at_300_°C_per_s": "6.1e+11", "log10_rate_constant_per_s": {"rev-vdW-DF2": [10.4, 10.6, 10.8], "r²SCAN+rVV10": [9.7, 10.0, 10.3], "optB88-vdW": [10.5, 10.7, 10.8], "RPBE": [9.0, 9.4, 9.8], "range": [1.5, 1.3, 1.0], "range_without_RPBE": [0.8, 0.7, 0.5]}}, "backward": {"rev-vdW-DF2_zero_point_change_to_the_top_eV": -0.01, "rev-vdW-DF2_prefactor_over_the_top_at_300_°C_per_s": "2.5e+11", "log10_rate_constant_per_s": {"rev-vdW-DF2": [12.3, 12.1, 11.9], "r²SCAN+rVV10": [12.3, 12.1, 12.0], "optB88-vdW": [11.8, 11.7, 11.6], "RPBE": [10.7, 10.7, 10.8], "range": [1.6, 1.4, 1.2], "range_without_RPBE": [0.5, 0.4, 0.4]}}}, "in_rev-vdW-DF2": {"apart": {"H2O*": "O to 1 Si", "Cl*": "Cl to 1 Si", "HCl*": "no bond to the slab", "OH*": "O to 1 Si"}, "along_the_path": {"before": {"eV_against_the_top_on_the_structures_mesh": -0.38, "parting_O1–H3_Å": 0.99, "forming_H3–Cl4_Å": 2.65, "bonded": "O to 1 Si; Cl to 1 Si"}, "top": {"eV_against_the_top_on_the_structures_mesh": 0.0, "parting_O1–H3_Å": 1.33, "forming_H3–Cl4_Å": 1.5, "bonded": "O to 1 Si"}, "after": {"eV_against_the_top_on_the_structures_mesh": -0.09, "parting_O1–H3_Å": 1.77, "forming_H3–Cl4_Å": 1.33, "bonded": "O to 1 Si"}}, "at_the_top": {"bonds_to_the_slab_Å": {"O1–Si(s)": [1.77]}, "own_bonds_Å": {"O1–H2": 0.98, "H3–Cl4": 1.5}, "bader_charge_e": -0.78, "bader_charges_e": {"O1": -1.31, "H2": 0.57, "H3": 0.48, "Cl4": -0.53}, "work_function_eV": {"clean": 4.58, "with_it": 4.59}, "largest_move_of_a_slab_atom_Å": 0.26, "wavenumbers_cm-1": "351i 46 94 136 180 374 447 809 821 964 1215 3598", "structure_Å": "O1 0.00 0.00 1.82; H2 -0.46 -0.77 2.21; H3 -0.75 1.06 2.12; Cl4 -1.66 2.19 2.48; Si(s) 0.30 -0.20 0.08"}}, "notes": ["In rev-vdW-DF2, r²SCAN+rVV10 the top lies below the reactants or the products, so the barrier is only the rise to the higher of those."], "notes_on_the_results": {"doubts": ["The minimum just before the top, with the reactants side by side, lies 0.13 eV below them apart, so the barrier from there is that much higher."]}, "run_times": ["a search for a fragment's poses with the learned potential PET-MAD (87 atoms): 228 s on 16 vCPUs (AMD EPYC).", "a search for a step's saddles with the learned potential PET-MAD (88 atoms): 941 s on 16 vCPUs (AMD EPYC).", "rev-vdW-DF2 search for a saddle and its ends in our DFT code, with the learned potential PET-MAD choosing the steps (88 atoms): 627 s on 16 vCPUs (AMD EPYC).", "rev-vdW-DF2 relaxation of a slab in our DFT code (84 atoms): 23 s on 16 vCPUs (AMD EPYC).", "rev-vdW-DF2 single point on a slab in our DFT code, with a search for lower electronic states, 3 runs (84 to 88 atoms): 16 to 250 s each on 16 vCPUs (AMD EPYC).", "r²SCAN+rVV10 single point on a slab in our DFT code, with a search for lower electronic states, 2 runs (84 to 88 atoms): 92 to 138 s each on 16 vCPUs (AMD EPYC).", "optB88-vdW single point on a slab in our DFT code, with a search for lower electronic states, 2 runs (84 to 88 atoms): 29 to 43 s each on 16 vCPUs (AMD EPYC).", "RPBE single point on a slab in our DFT code, with a search for lower electronic states, 2 runs (84 to 88 atoms): 37 to 41 s each on 16 vCPUs (AMD EPYC).", "searches for saddles and their ends with a learned potential, and not DFT (88 atoms): 21 s on one shared H100.", "rev-vdW-DF2 force constants of an adsorbate by finite differences in our DFT code (88 atoms): 408 s on 16 vCPUs (AMD EPYC)."]}